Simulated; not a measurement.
{"formula": "Fe3Pt5", "space_group": "C2/c", "property": "Bader charges", "method": {"name": "r²SCAN, with Bader's analysis of the density", "program": "our DFT code", "known_error": "In our tests on over 100 crystals, our DFT code's and VASP's mean charges of an element differed by 0.01 e in the median, and by about 0.3 e at most, in perchlorates, where our DFT code's match a calculation with all the electrons."}, "notes": ["Sites are numbered by element in the order of the structure's list, and are given only where an element's atoms differ by 0.05 e or more.", "A Bader charge is not an oxidation state: in a salt it's usually smaller, and in an alloy it also counts how the atoms share the space.", "Our own script averages the atoms' charges, and gives any maximum of the density on a bond between two like atoms of a non-metal or metalloid to those atoms.", "Electrons between the atoms, as in an electride, count as an atom's unless the density has a maximum there.", "The values leave out spin–orbit coupling.", "The remaining notes are on the crystal's structure and ground state.", "r²SCAN puts the magnetic metals Cr, Fe and Co too low in energy beside many of their compounds, so one that has been made can seem unstable, most of all where that element is among its competing phases.", "r²SCAN can give a metal moments that are too large, or that the real one lacks, and can choose the wrong order."], "caution": "The crystal's structure or ground state is in some doubt; see the notes after the results.", "values": {"mean_charges_e": {"Fe": 0.87, "Pt": -0.52}, "charges_of_unlike_sites_e": {"Fe1": 0.82, "Fe2": 0.89, "Pt1": -0.43, "Pt2": -0.61, "Pt3": -0.47}, "mean_basin_volumes_Å3": {"Fe": 9.9, "Pt": 17.1}}, "structure": {"cell": {"a": 10.469, "b": 9.508, "c": 5.193, "beta": 117.13}, "sites": [["Fe", "4e", 0, 0.0288, 0.25], ["Fe", "8f", 0.1221, 0.2979, 0.507], ["Pt", "4e", 0, 0.539, 0.25], ["Pt", "8f", 0.1217, 0.2045, 0.0237], ["Pt", "8f", 0.2408, 0.0504, 0.7274]], "relaxed_in": "r²SCAN", "starting_structure": "a calculated one from the Alexandria database"}, "ground_state": {"method": "r²SCAN", "program": "our DFT code", "energy_above_hull_meV_per_atom": 42, "magnetic_order": "ferromagnetic"}, "notes_on_the_results": {"notes": ["The remaining notes are on the crystal's structure and ground state.", "Another structure of this formula, one from Alexandria in space group Cmmm, lies 41 meV per atom below the crystal."]}, "run_times": {"this_property": ["Our DFT code, r²SCAN single point with Bader charges (16 atoms, 486 k-points, spin-polarised): 74 s on 16 vCPUs (AMD EPYC)."]}}